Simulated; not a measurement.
{"formula": "Sc3Pt2Zn", "space_group": "P-3m1", "property": "relaxed structure and formation energy", "method": {"name": "r²SCAN", "program": "our DFT code", "known_error": "On alloys and other crystals with few anions or none in our tests, it missed measured formation enthalpies by 0.05 eV per atom and volumes by 1.5% on average. Its competing phases and elements may have used any of our builds. Put on one zero, their energies agreed within 0.13 meV per atom in nine of ten, but about one magnetic run in fifty ended in another state."}, "notes": ["A learned potential took the relaxation's first steps, and DFT finished it. No distortion of lower symmetry was looked for, except any that an order of spins or orbitals brings, so the crystal may be unstable against one.", "The values with spin–orbit coupling rest on a further run, with no atom moved. All the others leave it out. In our tests on six compounds, our DFT code and VASP differed by 0.01 eV per atom on average in the coupling's effect on the formation energy.", "The hull is built from a list of measured and predicted phases of these elements, in the same method. Most of those were relaxed by a learned potential and then loosely by DFT, which in a few left the potential's cell as it was.", "In our tests the cohesive energies of 22 transition metals missed by 0.4 eV per atom on average, and a compound carries its elements' errors in proportion.", "The states at the Fermi level are averaged over about 0.1 eV.", "A label such as Sc1 counts that element's sites, in the structure's order.", "The formation energy is relative to hcp Sc (ferromagnetic in r²SCAN, unlike the real metal; the moments lower that metal by about 40 meV per Sc atom), fcc Pt and hcp Zn."], "caution": "Some of these results are doubtful; see the notes after them.", "values": {"formation_energy_eV_per_atom": -1.044, "energy_above_hull_meV_per_atom": 0, "cohesive_energy_eV_per_atom": 5.2, "band_gap_eV": 0.0, "states_at_fermi_level_per_eV_per_atom": 0.57, "unenhanced_sommerfeld_coefficient_mJ_per_K2_per_mol_of_atoms": 1.33, "density_g_per_cm3": 9.1, "volume_Å3_per_atom": 17.95, "magnetic_order": "none", "formation_energy_with_spin_orbit_eV_per_atom": -1.031, "band_gap_with_spin_orbit_eV": 0.0, "states_at_fermi_level_with_spin_orbit_per_eV_per_atom": 0.58, "dimensions_of_bonding": 3, "is_polar": false, "nearest_neighbours_Å": {"Sc–Pt": 2.74, "Sc–Zn": 2.88}, "neighbours": {"Sc1": "2 Zn at 2.88 Å, 6 Pt at 2.93 Å and 6 Sc at 3.26 Å", "Sc2": "5 Pt (1 at 2.74, 3 at 2.77 and 1 at 3.01 Å), 3 Zn at 2.88 Å and 6 Sc (3 at 3.26 and 3 at 3.39 Å)", "Pt": "8 Sc at 2.74 to 3.01 Å and 3 Zn at 3.18 Å", "Zn": "8 Sc at 2.88 Å and 6 Pt at 3.18 Å"}, "shortest_distances_of_other_pairs_Å": {"Pt–Pt": 3.56}, "lowest_mixture_of_other_formulas": [{"formula": "Sc2PtZn", "space_group": "Fm-3m", "share_of_atoms": 0.667, "formation_energy_eV_per_atom": -0.891, "structure_is_from": "the Materials Project"}, {"formula": "ScPt", "space_group": "Cmcm", "share_of_atoms": 0.333, "formation_energy_eV_per_atom": -1.32, "structure_is_from": "OQMD"}], "energy_above_that_mixture_meV_per_atom": -10}, "structure": {"cell": {"a": 4.65, "c": 5.753}, "sites": [["Sc", "1a", 0, 0, 0], ["Sc", "2d", "1/3", "2/3", 0.3206], ["Pt", "2d", "1/3", "2/3", 0.7968], ["Zn", "1b", 0, 0, 0.5]], "relaxed_in": "r²SCAN", "before_relaxation": {"source": "a guess, made by putting other elements into another crystal's structure, and relaxing or resizing it with learned potentials", "space_group": "P-3m1", "cell": {"a": 4.637, "c": 5.752}, "sites": [["Sc", "1a", 0, 0, 0], ["Sc", "2d", "1/3", "2/3", 0.3229], ["Pt", "2d", "1/3", "2/3", 0.8039], ["Zn", "1b", 0, 0, 0.5]]}}, "notes_on_the_results": {"notes": ["The ScPt in the mixture lies 15 meV per atom below a measured form, which is in space group Pm-3m (COD 1523662).", "Learned potentials relaxed some other structures of this formula and put them higher, and DFT didn't calculate them, so one may still be lower.", "The relaxed crystal is itself among the listed phases, one built by analogy with a form of Sc₃PdPt₂.", "No lower state came from starting with parallel or opposed spins."]}, "run_times": {"relaxation_and_ground_state": ["The learned potential PET-MAD, first guess at the structure, which DFT may not use (6 atoms): 14 s on 4 vCPUs (Intel Xeon).", "Our DFT code, r²SCAN single point, 7 runs: from 6 s (6 atoms, 288 k-points, light settings) to 16 s (12 atoms, 144 k-points, spin-polarised, light settings) on 4 vCPUs (AMD EPYC), summing to 73 s.", "Our DFT code, r²SCAN single point, 2 runs (12 atoms, 144 k-points, spin-polarised, light settings): 9 s each on 16 vCPUs (AMD EPYC).", "Our DFT code, r²SCAN relaxation (6 atoms, 448 k-points, 6 steps): 16 s on 4 vCPUs (AMD EPYC).", "Our DFT code, r²SCAN relaxation (6 atoms, 972 k-points, 5 steps): 11 s on 16 vCPUs (AMD EPYC).", "Our DFT code, r²SCAN single point with band energies (6 atoms, 525 k-points, bands at 231 k-points): 17 s on 4 vCPUs (AMD EPYC).", "Our DFT code, r²SCAN single point with density of states (6 atoms, 240 k-points, 1,920-point k-mesh for the density of states): 13 s on 4 vCPUs (AMD EPYC).", "Our DFT code, r²SCAN+SOC single point with density of states (6 atoms, 240 k-points, 1,920-point k-mesh for the density of states): 15 s on 16 vCPUs (AMD EPYC).", "Together these used 21 vCPU-minutes."]}}